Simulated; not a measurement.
{"series": "TiCl4* + SiH3* → TiCl3* + SiH3Cl*, on the clean faces of conductors", "what_changes": "the face", "about": "These values are gathered from the members' own records, and the series may have further members that aren't given here. A pair of members is compared in the methods that have both. The methods disagree on it if two put it in opposite orders, each by more than any stated margin, and it's otherwise too close to tell if one is within that margin. Signs are counted likewise. A percentage is null where the mean size is within the margin. Agreement between methods doesn't show that they're right.", "quantities": [{"quantity": "the reaction's energy, in eV", "methods_and_checks": ["Plane-wave PAW DFT. rev-vdW-DF2 made the structures and vibrations, from starts that learned potentials proposed, and r²SCAN+rVV10, optB88-vdW and RPBE are single points on those structures. optB88-vdW is close kin to rev-vdW-DF2, so their agreement shows little, and RPBE has no dispersion, so it binds large fragments too weakly. A star marks what is adsorbed. Each fragment is alone in its cell on a clean face, where a film that grows is crowded and rough. Energies are electronic, with no zero-point energy unless they say so. Against 9 binding energies of H, O and small molecules on Ru, Rh and Ir, derived from measurements, the mean absolute error was 0.33 eV (29% of the mean size) in rev-vdW-DF2, 0.49 (43%) in r²SCAN+rVV10, 0.33 (29%) in optB88-vdW and 0.29 (25%) in RPBE. In rev-vdW-DF2, all of them were too strong. RPBE's error is mostly that of NH₃ and two alkanes, which it binds too weakly or not at all. In rev-vdW-DF2, 7 differences between them of over 0.2 eV (0.61 on average) were 25% off, and 100% had the right sign. So rev-vdW-DF2 missed our pass mark (0.2 eV and 25%, with differences under 50% off and 85% right in sign). Trends between faces are barely tested. No measured case had a halogen, a precursor or a large ligand, or was on Mo or a compound. In all 26 whole reactions that were checked against tabulated enthalpies (of metal halides, carbonyls and RuO₄), all four methods put the way from the gaseous precursor to the film too far uphill, by a mean 1.6 to 1.9 eV a molecule (47% to 57% of the mean size). Their spread doesn't show this error, and how it's shared among the steps is unknown."], "members": [{"member": "C49-TiSi₂(021)", "note": "TiCl4* is taken as it lands from the gas, with no full bond from its Ti to the slab. A form with one may be much lower, and may be the one in which it lands on another face. SiH3Cl* is taken as it lands from the gas, with no full bond from its Si to the slab. A form with one may be much lower, and may be the one in which it lands on another face. TiCl3* moves an atom of the slab by 1.33 Å, so it doesn't simply lie on the face as that was cut.", "rev-vdW-DF2": -0.1, "r²SCAN+rVV10": -0.11, "optB88-vdW": -0.05, "RPBE": 0.68}, {"member": "C54-TiSi₂(111)", "note": "SiH3Cl* is taken as it lands from the gas, with no full bond from its Si to the slab. A form with one may be much lower, and may be the one in which it lands on another face. SiH3Cl* has a pose 0.24 eV lower in rev-vdW-DF2 that counts as broken, though its Si–H distance is only 1.93 Å, so its energy depends on where a bond is taken to end.", "rev-vdW-DF2": 0.31, "r²SCAN+rVV10": 0.33, "optB88-vdW": 0.16, "RPBE": -0.29}, {"member": "C54-TiSi₂(131)", "rev-vdW-DF2": 0.11, "r²SCAN+rVV10": 0.2, "optB88-vdW": 0.0, "RPBE": -0.26}, {"member": "TiSi(210)", "rev-vdW-DF2": 0.07, "r²SCAN+rVV10": 0.08, "optB88-vdW": 0.11, "RPBE": 0.02}, {"member": "Ti₅Si₃(0001)", "note": "TiCl4* has no spin in r²SCAN+rVV10, which would make the slab a stronger magnet. Its energy includes rev-vdW-DF2's change with spin less the clean slab's, of -0.01 eV. TiCl4* had the program's warning on its electronic state: unconfirmed state. SiH3* has no spin in r²SCAN+rVV10, which would make the slab a stronger magnet. Its energy includes rev-vdW-DF2's change with spin less the clean slab's, of -0.02 eV. SiH3* had the program's warning on its electronic state: unconfirmed state. TiCl3* has no spin in r²SCAN+rVV10, which would make the slab a stronger magnet. Its energy includes rev-vdW-DF2's change with spin less the clean slab's, of -0.03 eV. TiCl3* had the program's warning on its electronic state: changed order, unconfirmed state. SiH3Cl* has no spin in r²SCAN+rVV10, which would make the slab a stronger magnet. Its energy includes rev-vdW-DF2's change with spin less the clean slab's, of -0.01 eV. SiH3Cl* had the program's warning on its electronic state: unconfirmed state.", "rev-vdW-DF2": -0.76, "r²SCAN+rVV10": -0.8, "optB88-vdW": -0.66, "RPBE": -0.63}], "agreement": {"margin": 0.05, "all methods but RPBE": {"on_each_member's_sign": {"agree": 3, "disagree": 0, "too_close_to_tell": 2}, "on_each_pair's_order": {"agree": 7, "disagree": 1, "too_close_to_tell": 2}}, "all methods": {"on_each_member's_sign": {"agree": 1, "disagree": 3, "too_close_to_tell": 1}, "on_each_pair's_order": {"agree": 4, "disagree": 5, "too_close_to_tell": 1}}, "r²SCAN+rVV10 against rev-vdW-DF2": {"on_each_member's_sign": {"agree": 5, "disagree": 0}, "on_each_pair's_order": {"agree": 9, "disagree": 0, "too_close_to_tell": 1}, "mean_difference": 0.014, "mean_absolute_difference_as_percent_of_the_mean_size": 12.6, "mean_absolute_difference_in_changes_between_members_as_percent_of_their_mean_size": 12.3}, "optB88-vdW against rev-vdW-DF2": {"on_each_member's_sign": {"agree": 3, "disagree": 0, "too_close_to_tell": 2}, "on_each_pair's_order": {"agree": 7, "disagree": 0, "too_close_to_tell": 3}, "mean_difference": -0.014, "mean_absolute_difference_as_percent_of_the_mean_size": 33.3, "mean_absolute_difference_in_changes_between_members_as_percent_of_their_mean_size": 28.1}, "RPBE against rev-vdW-DF2": {"on_each_member's_sign": {"agree": 1, "disagree": 3, "too_close_to_tell": 1}, "on_each_pair's_order": {"agree": 4, "disagree": 4, "too_close_to_tell": 2}, "mean_difference": -0.022, "mean_absolute_difference_as_percent_of_the_mean_size": 143.0, "mean_absolute_difference_in_changes_between_members_as_percent_of_their_mean_size": 138.7}}}, {"quantity": "the barrier, as the rise from the reactants to the highest of them, the top and the products, in eV", "methods_and_checks": ["Plane-wave PAW DFT. rev-vdW-DF2 made the structures and vibrations, from starts that learned potentials proposed, and r²SCAN+rVV10, optB88-vdW and RPBE are single points on those structures. optB88-vdW is close kin to rev-vdW-DF2, so their agreement shows little, and RPBE has no dispersion, so it binds large fragments too weakly. A star marks what is adsorbed. Each fragment is alone in its cell on a clean face, where a film that grows is crowded and rough. Energies are electronic, with no zero-point energy unless they say so. Against 15 barriers of small molecules on Ru, Rh, Ir and NiAl, derived from measurements (three are those of functionals that match molecular beams, one of them RPBE), the mean absolute error was 0.41 eV (46% of the mean size) in rev-vdW-DF2, 0.50 (55%) in r²SCAN+rVV10, 0.35 (39%) in optB88-vdW and 0.16 (18%) in RPBE. On average rev-vdW-DF2 put the 7 from the gas 0.56 eV (77%) too low, the 5 splittings on the surface 0.29 eV (31%) too low and the 3 recombinations 0.28 eV (22%) too high. In rev-vdW-DF2, 29 differences between them of over 0.2 eV (0.87 on average) were 58% off, and 86% had the right sign. So rev-vdW-DF2 missed our pass mark (0.2 eV and 25%, with differences under 50% off and 85% right in sign). RPBE met it. Trends between faces are barely tested. No measured case had a halogen, a precursor or a large ligand, or was on Mo or a silicide. In all 26 whole reactions that were checked against tabulated enthalpies (of metal halides, carbonyls and RuO₄), all four methods put the way from the gaseous precursor to the film too far uphill, by a mean 1.6 to 1.9 eV a molecule (47% to 57% of the mean size). Their spread doesn't show this error, and how it's shared among the steps is unknown."], "members": [{"member": "C49-TiSi₂(021)", "note": "TiCl4* is taken as it lands from the gas, with no full bond from its Ti to the slab. A form with one may be much lower, and may be the one in which it lands on another face. SiH3Cl* is taken as it lands from the gas, with no full bond from its Si to the slab. A form with one may be much lower, and may be the one in which it lands on another face. TiCl3* moves an atom of the slab by 1.33 Å, so it doesn't simply lie on the face as that was cut. The minimum just before the top, with the reactants side by side, lies 0.20 eV below them apart, so the barrier from there is that much higher.", "rev-vdW-DF2": 0.73, "r²SCAN+rVV10": 0.83, "optB88-vdW": 0.86, "RPBE": 1.37}, {"member": "C54-TiSi₂(111)", "note": "Further bonds part past its top. SiH3Cl* is taken as it lands from the gas, with no full bond from its Si to the slab. A form with one may be much lower, and may be the one in which it lands on another face. SiH3Cl* has a pose 0.24 eV lower in rev-vdW-DF2 that counts as broken, though its Si–H distance is only 1.93 Å, so its energy depends on where a bond is taken to end.", "rev-vdW-DF2": 0.4, "r²SCAN+rVV10": 0.39, "optB88-vdW": 0.43, "RPBE": 0.3}, {"member": "C54-TiSi₂(131)", "note": "On a rigid slab the saddle has no imaginary mode, so its lowest one is left out of the rates. ", "rev-vdW-DF2": 1.31, "r²SCAN+rVV10": 1.44, "optB88-vdW": 1.28, "RPBE": 1.2}, {"member": "TiSi(210)", "r²SCAN+rVV10": 0.89, "optB88-vdW": 0.86, "RPBE": 0.81}, {"member": "Ti₅Si₃(0001)", "note": "TiCl4* has no spin in r²SCAN+rVV10, which would make the slab a stronger magnet. Its energy includes rev-vdW-DF2's change with spin less the clean slab's, of -0.01 eV. TiCl4* had the program's warning on its electronic state: unconfirmed state. SiH3* has no spin in r²SCAN+rVV10, which would make the slab a stronger magnet. Its energy includes rev-vdW-DF2's change with spin less the clean slab's, of -0.02 eV. SiH3* had the program's warning on its electronic state: unconfirmed state. TiCl3* has no spin in r²SCAN+rVV10, which would make the slab a stronger magnet. Its energy includes rev-vdW-DF2's change with spin less the clean slab's, of -0.03 eV. TiCl3* had the program's warning on its electronic state: changed order, unconfirmed state. SiH3Cl* has no spin in r²SCAN+rVV10, which would make the slab a stronger magnet. Its energy includes rev-vdW-DF2's change with spin less the clean slab's, of -0.01 eV. SiH3Cl* had the program's warning on its electronic state: unconfirmed state. The top has no spin in r²SCAN+rVV10, which would make the slab a stronger magnet. Its energy includes rev-vdW-DF2's change with spin less the clean slab's, of -0.01 eV. The top had the program's warning on its electronic state: unconfirmed state. The minimum just before the top, with the reactants side by side, lies 0.49 eV below them apart, so the barrier from there is that much higher.", "rev-vdW-DF2": 0.63, "r²SCAN+rVV10": 0.68, "optB88-vdW": 0.65, "RPBE": 0.81}]}]}